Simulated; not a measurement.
{"formula": "C12H14N2O4Zn", "space_group": "P-1", "property": "Bader charges", "method": {"name": "r²SCAN+rVV10, with Bader's analysis of the density", "program": "our DFT code", "known_error": "In our tests on over 100 crystals, our DFT code's and VASP's mean charges of an element differed by 0.01 e in the median, and by about 0.3 e at most, in perchlorates, where our DFT code's match a calculation with all the electrons."}, "notes": ["Sites are numbered by element in the order of the structure's list, and are given only where an element's atoms differ by 0.05 e or more.", "A Bader charge is not an oxidation state: in a salt it's usually smaller, and in an alloy it also counts how the atoms share the space.", "Our own script averages the atoms' charges, and gives any maximum of the density on a bond between two like atoms of a non-metal or metalloid to those atoms."], "caution": "The crystal's structure or ground state is in some doubt; see the notes after the results.", "structure": {"cell": {"a": 7.752, "b": 8.567, "c": 10.335, "alpha": 94.69, "beta": 103.7, "gamma": 109.71}, "sites": [["N", "2i", 0.1199, 0.3478, 0.4904], ["N", "2i", 0.2529, 0.4923, 0.5125], ["H", "2i", 0.0653, 0.2874, 0.8945], ["H", "2i", 0.0863, 0.0892, 0.9099], ["H", "2i", 0.0859, 0.5362, 0.2928], ["H", "2i", 0.1292, 0.8817, 0.0831], ["H", "2i", 0.1836, 1.0143, 0.2924], ["H", "2i", 0.1621, 0.5668, 0.9298], ["H", "2i", 0.2693, 0.4173, 0.1686], ["H", "2i", 0.3468, 0.8128, 0.4853], ["H", "2i", 0.3984, 0.045, 0.8088], ["H", "2i", 0.4071, 0.8548, 0.9792], ["H", "2i", 0.3972, 0.3285, 0.0895], ["H", "2i", 0.4061, 0.5355, 0.0669], ["H", "2i", 0.4045, 0.0893, 0.4986], ["H", "2i", 0.4585, 0.705, 0.406], ["Zn", "2i", 0.0829, 0.1673, 0.6039], ["C", "2i", 0.0152, 0.6967, 0.6367], ["C", "2i", 0.0201, 0.5908, 0.7321], ["C", "2i", 0.0119, 0.8482, 0.1293], ["C", "2i", 0.152, 0.8629, 0.6651], ["C", "2i", 0.1594, 0.6484, 0.8552], ["C", "2i", 0.2935, 0.9178, 0.7894], ["C", "2i", 0.2966, 0.8115, 0.8834], ["C", "2i", 0.3978, 0.5548, 0.6282], ["C", "2i", 0.4005, 0.4481, 0.1378], ["C", "2i", 0.4271, 0.4723, 0.7428], ["C", "2i", 0.4809, 0.7927, 0.4963], ["C", "2i", 0.4714, 0.2789, 0.3781], ["O", "2i", 0.0873, 0.8956, 0.2736], ["O", "2i", 0.1438, 0.9617, 0.5728], ["O", "2i", 0.3133, 0.329, 0.7483], ["O", "2i", 0.3249, 0.1961, 0.2851]], "relaxed_in": "r²SCAN+rVV10", "starting_structure": "a measured one from the Crystallography Open Database"}, "values": {"mean_charges_e": {"N": -0.65, "H": 0.09, "Zn": 1.37, "C": 0.3, "O": -1.23}, "charges_of_unlike_sites_e": {"N1": -0.68, "N2": -0.61, "H1": 0.04, "H2": 0.04, "H3": 0.07, "H4": 0.04, "H5": 0.65, "H6": 0.03, "H7": 0.07, "H8": 0.06, "H9": 0.05, "H10": 0.03, "H11": 0.07, "H12": 0.03, "H13": 0.06, "H14": 0.04, "C1": 0.38, "C2": -0.03, "C3": 0.46, "C4": 0.65, "C5": -0.03, "C6": -0.04, "C7": -0.05, "C8": 0.47, "C9": -0.04, "C10": 0.87, "C11": -0.05, "C12": 0.95, "O1": -1.2, "O2": -1.26, "O3": -1.23, "O4": -1.22}, "mean_basin_volumes_Å3": {"N": 11.8, "H": 6.3, "Zn": 10.3, "C": 9.4, "O": 15.3}}, "ground_state": {"method": "r²SCAN+rVV10", "program": "our DFT code", "energy_above_hull_meV_per_atom": 227, "magnetic_order": "none"}, "notes_on_the_results": {"notes": ["The basins leave out 4% of the cell, where the density is under 0.001 electrons per bohr³.", "The remaining notes are on the crystal's structure and ground state.", "Its volume ends 5% smaller than in the measured structure from which it began. The calculation leaves out thermal and zero-point expansion.", "In our tests on crystals of molecules, so narrow a gap in r²SCAN+rVV10 was typically 25 to 40% narrower than HSE06's, which may itself be too narrow."]}, "run_times": {"this_property": ["Our DFT code, r²SCAN+rVV10 single point with Bader charges (66 atoms, 75 k-points): 94 s on 16 vCPUs (Intel Xeon)."]}}